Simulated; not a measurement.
{"formula": "TmAl3", "space_group": "Pm-3m", "property": "plasma frequency and Fermi velocity", "method": {"name": "r²SCAN", "program": "Our DFT code and BoltzTraP2 26.3.1", "known_error": "In our tests on 28 metals, its plasma frequencies missed the measured ones by 13% in the median and were mostly too high, most of all in the magnets Fe and FeSn, at 1.7 and 2.6 times the measured."}, "notes": ["BoltzTraP2 interpolated the bands from 110 irreducible k-points. The sums over the Fermi surface are at 300 K, without spin–orbit coupling. The plasma frequency is Drude's, unscreened. All electrons are taken to have one mean free path λ, which isn't calculated. Correlations that make electrons heavier are left out.", "The remaining notes are on the crystal's structure and ground state.", "Tm is calculated as trivalent, with its 4f electrons held in the core, so their moment and levels are left out. Its PAW file is pslibrary's, regenerated with an added f projector that was set by agreement with VASP."], "structure": {"cell": {"a": 4.195}, "sites": [["Tm", "1a", 0, 0, 0], ["Al", "3c", 0, 0.5, 0.5]], "relaxed_in": "r²SCAN", "starting_structure": "a calculated one from the Materials Project"}, "values": {"plasma_frequency_eV": 6.24, "rms_fermi_velocity_1e5_m_per_s": 10.1, "resistivity_times_mean_free_path_1e-16_ohm_m2": 13.6}, "ground_state": {"method": "r²SCAN", "program": "our DFT code", "energy_above_hull_meV_per_atom": 0, "magnetic_order_without_4f_moments": "none"}, "notes_on_the_results": {"notes": ["On their own k-mesh, these sums have 0.27 states per eV and atom at the Fermi level."]}, "run_times": {"this_property": ["Our DFT code, r²SCAN single point with band energies, 3 runs (4 atoms, 686 k-points): from 6 s (bands at 56 k-points) to 11 s (bands at 320 k-points) on 4 vCPUs (AMD EPYC), summing to 24 s.", "BoltzTraP2, band interpolation and Boltzmann transport, 2 runs (4 atoms, 2 bands): 8 s (56 irreducible k-points) and 11 s (110 irreducible k-points) on 4 vCPUs (AMD EPYC).", "Together these used 2.9 vCPU-minutes."]}}